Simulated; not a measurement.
{"series": "Ions by the loss of Cl from AsCl₃₋ₙBrₙ, in the gas", "what_changes": "the number of Cl ligands that Br replaces, n", "about": "These values are gathered from the members' own records, and the series may have further members that aren't given here. A pair of members is compared in the methods that have both. The methods disagree on it if two put it in opposite orders, each by more than any stated margin, and it's otherwise too close to tell if one is within that margin. Signs are counted likewise. A percentage is null where the mean size is within the margin. Agreement between methods doesn't show that they're right.", "quantities": [{"quantity": "the threshold at 0 K of dissociative attachment, with the electron on what is lost, in eV", "methods_and_checks": ["A threshold is the least energy that an electron has to bring for the parts at rest, with no barrier or resonance calculated, and a negative one means that the step gives out energy. Single points in PySCF, in a triple-zeta basis with diffuse functions (quadruple zeta for CCSD(T)), on ωB97X-D3(BJ) structures, with a shared spin–orbit shift and, unless the value is vertical, zero-point energy. A member may never have been made. Each ion has the lowest form that any start reached. Other isomers weren't searched for, and may lie lower. Thresholds of attachment aren't checked against measurements."], "members": [{"member": "e⁻ + AsCl3 → AsCl2 + Cl⁻", "ωB97M-V": -0.44, "PBE0-D3(BJ)": -0.37, "r²SCAN-D4": -0.4, "B2GP-PLYP-D3(BJ)": -0.41, "CCSD(T)": -0.4}, {"member": "e⁻ + AsCl2Br → AsClBr + Cl⁻", "ωB97M-V": -0.47, "PBE0-D3(BJ)": -0.39, "r²SCAN-D4": -0.43, "B2GP-PLYP-D3(BJ)": -0.43, "CCSD(T)": -0.44}, {"member": "e⁻ + AsClBr2 → AsBr2 + Cl⁻", "ωB97M-V": -0.5, "PBE0-D3(BJ)": -0.42, "r²SCAN-D4": -0.46, "B2GP-PLYP-D3(BJ)": -0.46, "CCSD(T)": -0.47}], "agreement": {"margin": 0.05, "all methods": {"on_each_member's_sign": {"agree": 3, "disagree": 0}, "on_each_pair's_order": {"agree": 0, "disagree": 0, "too_close_to_tell": 3}}, "PBE0-D3(BJ) against ωB97M-V": {"on_each_member's_sign": {"agree": 3, "disagree": 0}, "on_each_pair's_order": {"agree": 0, "disagree": 0, "too_close_to_tell": 3}, "mean_difference": 0.0767, "mean_absolute_difference_as_percent_of_the_mean_size": 16.3, "mean_absolute_difference_in_changes_between_members_as_percent_of_their_mean_size": null}, "r²SCAN-D4 against ωB97M-V": {"on_each_member's_sign": {"agree": 3, "disagree": 0}, "on_each_pair's_order": {"agree": 1, "disagree": 0, "too_close_to_tell": 2}, "mean_difference": 0.04, "mean_absolute_difference_as_percent_of_the_mean_size": 8.5, "mean_absolute_difference_in_changes_between_members_as_percent_of_their_mean_size": null}, "B2GP-PLYP-D3(BJ) against ωB97M-V": {"on_each_member's_sign": {"agree": 3, "disagree": 0}, "on_each_pair's_order": {"agree": 0, "disagree": 0, "too_close_to_tell": 3}, "mean_difference": 0.0367, "mean_absolute_difference_as_percent_of_the_mean_size": 7.8, "mean_absolute_difference_in_changes_between_members_as_percent_of_their_mean_size": null}, "CCSD(T) against ωB97M-V": {"on_each_member's_sign": {"agree": 3, "disagree": 0}, "on_each_pair's_order": {"agree": 1, "disagree": 0, "too_close_to_tell": 2}, "mean_difference": 0.0333, "mean_absolute_difference_as_percent_of_the_mean_size": 7.1, "mean_absolute_difference_in_changes_between_members_as_percent_of_their_mean_size": null}}}, {"quantity": "the threshold at 0 K of dissociative ionisation, in eV", "methods_and_checks": ["A threshold is the least energy that an electron has to bring for the parts at rest, with no barrier or resonance calculated, and a negative one means that the step gives out energy. Single points in PySCF, in a triple-zeta basis with diffuse functions (quadruple zeta for CCSD(T)), on ωB97X-D3(BJ) structures, with a shared spin–orbit shift and, unless the value is vertical, zero-point energy. A member may never have been made. Each ion has the lowest form that any start reached. Other isomers weren't searched for, and may lie lower. The check that follows covers only the members that are marked as within it. On 16 measured thresholds of dissociative ionisation (of halomethanes, three hydrides and three carbonyls), ωB97M-V is off by a mean of 0.25 eV (2.1%), which passes the limit of 3% that was set beforehand, as do its trends."], "members": [{"member": "e⁻ + AsCl3 → AsCl2⁺ + Cl + 2 e⁻", "ωB97M-V": 11.75, "PBE0-D3(BJ)": 11.82, "r²SCAN-D4": 11.83, "B2GP-PLYP-D3(BJ)": 11.71, "CCSD(T)": 11.73}, {"member": "e⁻ + AsCl2Br → AsClBr⁺ + Cl + 2 e⁻", "ωB97M-V": 11.62, "PBE0-D3(BJ)": 11.66, "r²SCAN-D4": 11.67, "B2GP-PLYP-D3(BJ)": 11.55, "CCSD(T)": 11.57}, {"member": "e⁻ + AsClBr2 → AsBr2⁺ + Cl + 2 e⁻", "ωB97M-V": 11.5, "PBE0-D3(BJ)": 11.51, "r²SCAN-D4": 11.51, "B2GP-PLYP-D3(BJ)": 11.4, "CCSD(T)": 11.43}], "agreement": {"margin": 0.05, "all methods": {"on_each_member's_sign": {"agree": 3, "disagree": 0}, "on_each_pair's_order": {"agree": 3, "disagree": 0}}, "PBE0-D3(BJ) against ωB97M-V": {"on_each_member's_sign": {"agree": 3, "disagree": 0}, "on_each_pair's_order": {"agree": 3, "disagree": 0}, "mean_difference": 0.04, "mean_absolute_difference_as_percent_of_the_mean_size": 0.3, "mean_absolute_difference_in_changes_between_members_as_percent_of_their_mean_size": 24.0}, "r²SCAN-D4 against ωB97M-V": {"on_each_member's_sign": {"agree": 3, "disagree": 0}, "on_each_pair's_order": {"agree": 3, "disagree": 0}, "mean_difference": 0.0467, "mean_absolute_difference_as_percent_of_the_mean_size": 0.4, "mean_absolute_difference_in_changes_between_members_as_percent_of_their_mean_size": 28.0}, "B2GP-PLYP-D3(BJ) against ωB97M-V": {"on_each_member's_sign": {"agree": 3, "disagree": 0}, "on_each_pair's_order": {"agree": 3, "disagree": 0}, "mean_difference": -0.07, "mean_absolute_difference_as_percent_of_the_mean_size": 0.6, "mean_absolute_difference_in_changes_between_members_as_percent_of_their_mean_size": 24.0}, "CCSD(T) against ωB97M-V": {"on_each_member's_sign": {"agree": 3, "disagree": 0}, "on_each_pair's_order": {"agree": 3, "disagree": 0}, "mean_difference": -0.0467, "mean_absolute_difference_as_percent_of_the_mean_size": 0.4, "mean_absolute_difference_in_changes_between_members_as_percent_of_their_mean_size": 20.0}}}, {"quantity": "the threshold at 0 K of dissociative attachment, with the electron on what remains, in eV", "methods_and_checks": ["A threshold is the least energy that an electron has to bring for the parts at rest, with no barrier or resonance calculated, and a negative one means that the step gives out energy. Single points in PySCF, in a triple-zeta basis with diffuse functions (quadruple zeta for CCSD(T)), on ωB97X-D3(BJ) structures, with a shared spin–orbit shift and, unless the value is vertical, zero-point energy. A member may never have been made. Each ion has the lowest form that any start reached. Other isomers weren't searched for, and may lie lower. Thresholds of attachment aren't checked against measurements."], "members": [{"member": "e⁻ + AsCl3 → AsCl2⁻ + Cl", "note": "The methods disagree on the spin of AsCl2⁻: the triplet is lower in r²SCAN-D4, by up to 0.04 eV. The relaxed AsCl2⁻ is taken as the singlet in every method.", "ωB97M-V": 1.38, "PBE0-D3(BJ)": 1.5, "r²SCAN-D4": 1.56, "B2GP-PLYP-D3(BJ)": 1.4, "CCSD(T)": 1.33}, {"member": "e⁻ + AsCl2Br → AsClBr⁻ + Cl", "note": "The methods disagree on the spin of AsClBr⁻: the triplet is lower in PBE0-D3(BJ) and r²SCAN-D4, by up to 0.08 eV. The relaxed AsClBr⁻ is taken as the singlet in every method.", "ωB97M-V": 1.28, "PBE0-D3(BJ)": 1.4, "r²SCAN-D4": 1.46, "B2GP-PLYP-D3(BJ)": 1.3, "CCSD(T)": 1.21}, {"member": "e⁻ + AsClBr2 → AsBr2⁻ + Cl", "note": "The methods disagree on the spin of AsBr2⁻: the triplet is lower in PBE0-D3(BJ) and r²SCAN-D4, by up to 0.12 eV. The relaxed AsBr2⁻ is taken as the singlet in every method.", "ωB97M-V": 1.18, "PBE0-D3(BJ)": 1.31, "r²SCAN-D4": 1.37, "B2GP-PLYP-D3(BJ)": 1.21, "CCSD(T)": 1.11}], "agreement": {"margin": 0.05, "all methods": {"on_each_member's_sign": {"agree": 3, "disagree": 0}, "on_each_pair's_order": {"agree": 3, "disagree": 0}}, "PBE0-D3(BJ) against ωB97M-V": {"on_each_member's_sign": {"agree": 3, "disagree": 0}, "on_each_pair's_order": {"agree": 3, "disagree": 0}, "mean_difference": 0.123, "mean_absolute_difference_as_percent_of_the_mean_size": 9.6, "mean_absolute_difference_in_changes_between_members_as_percent_of_their_mean_size": 5.0}, "r²SCAN-D4 against ωB97M-V": {"on_each_member's_sign": {"agree": 3, "disagree": 0}, "on_each_pair's_order": {"agree": 3, "disagree": 0}, "mean_difference": 0.183, "mean_absolute_difference_as_percent_of_the_mean_size": 14.3, "mean_absolute_difference_in_changes_between_members_as_percent_of_their_mean_size": 5.0}, "B2GP-PLYP-D3(BJ) against ωB97M-V": {"on_each_member's_sign": {"agree": 3, "disagree": 0}, "on_each_pair's_order": {"agree": 3, "disagree": 0}, "mean_difference": 0.0233, "mean_absolute_difference_as_percent_of_the_mean_size": 1.8, "mean_absolute_difference_in_changes_between_members_as_percent_of_their_mean_size": 5.0}, "CCSD(T) against ωB97M-V": {"on_each_member's_sign": {"agree": 3, "disagree": 0}, "on_each_pair's_order": {"agree": 3, "disagree": 0}, "mean_difference": -0.0633, "mean_absolute_difference_as_percent_of_the_mean_size": 4.9, "mean_absolute_difference_in_changes_between_members_as_percent_of_their_mean_size": 10.0}}}]}